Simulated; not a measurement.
{"series": "recombinative desorption, as the crystal changes (reaction: Cl* + H* → HCl(g); face: (001)-2×1; cover of the other sites: H; site: neighbouring atoms of two dimers in one row; a guest atom: with one Ga atom as the first atom's partner in its dimer)", "what_changes": "the crystal", "about": "These values are gathered from the members' own records, and the series may have further members that aren't given here. A pair of members is compared in the methods that have both. The methods disagree on it if two put it in opposite orders, each by more than any stated margin, and it's otherwise too close to tell if one is within that margin. Signs are counted likewise. A percentage is null where the mean size is within the margin. Agreement between methods doesn't show that they're right.", "quantities": [{"quantity": "the largest rise on the whole way from the reactants to the products, any desorption included, in eV", "methods_and_checks": ["Plane-wave PAW DFT on slabs in the DFT code, with no zero-point terms. A learned potential proposed the structures, r²SCAN+rVV10 converged them, and any other method is a single point on those. This sort of step missed our check against measurements. Against 6 measured barriers to the desorption of H₂ from Si, Ge and diamond, and of HCl and HBr from Ge, with zero-point terms added and the lowest of our mechanisms for each, r²SCAN+rVV10 was off by 0.33 eV on average (15% of their mean size), and too high in 4. On the same structures the error was 0.34 eV (15%) in HSE06-D3(BJ), 0.43 eV (19%) in rev-vdW-DF2, 0.49 eV (21%) in RPBE. Of 8 differences over 0.3 eV between those cases, r²SCAN+rVV10 had the right sign in 8, and was off by 0.63 eV (39%) on average. Most of the references rest on desorption peaks with an assumed prefactor, and are uncertain by about 15%. The largest misses, on diamond, are each for one mechanism. RPBE has no dispersion term, so can put a state that dispersion binds, as it does a large adsorbed molecule, far too high. The methods' agreement is therefore also counted without it."], "members": [{"member": "Ge, at neighbouring atoms of two dimers in one row (Ge–Cl and Ge–H)", "note": "No saddle was found.", "r²SCAN+rVV10": 2.19, "HSE06-D3(BJ)": 2.17, "rev-vdW-DF2": 1.75, "RPBE": 1.48}, {"member": "Si, at neighbouring atoms of two dimers in one row (Si–Cl and Si–H)", "note": "Its own record lists a doubt.", "r²SCAN+rVV10": 3.09, "HSE06-D3(BJ)": 3.09, "rev-vdW-DF2": 3.01, "RPBE": 2.71}], "agreement": {"margin": 0.03, "all methods but RPBE": {"on_each_member's_sign": {"agree": 2, "disagree": 0}, "on_each_pair's_order": {"agree": 1, "disagree": 0}}, "all methods": {"on_each_member's_sign": {"agree": 2, "disagree": 0}, "on_each_pair's_order": {"agree": 1, "disagree": 0}}, "HSE06-D3(BJ) against r²SCAN+rVV10": {"on_each_member's_sign": {"agree": 2, "disagree": 0}, "on_each_pair's_order": {"agree": 1, "disagree": 0}, "mean_difference": -0.01, "mean_absolute_difference_as_percent_of_the_mean_size": 0.4, "mean_absolute_difference_in_changes_between_members_as_percent_of_their_mean_size": 2.2}, "rev-vdW-DF2 against r²SCAN+rVV10": {"on_each_member's_sign": {"agree": 2, "disagree": 0}, "on_each_pair's_order": {"agree": 1, "disagree": 0}, "mean_difference": -0.26, "mean_absolute_difference_as_percent_of_the_mean_size": 9.8, "mean_absolute_difference_in_changes_between_members_as_percent_of_their_mean_size": 40.0}, "RPBE against r²SCAN+rVV10": {"on_each_member's_sign": {"agree": 2, "disagree": 0}, "on_each_pair's_order": {"agree": 1, "disagree": 0}, "mean_difference": -0.545, "mean_absolute_difference_as_percent_of_the_mean_size": 20.6, "mean_absolute_difference_in_changes_between_members_as_percent_of_their_mean_size": 36.7}}}, {"quantity": "the reaction energy, in eV", "methods_and_checks": ["Plane-wave PAW DFT on slabs in the DFT code, with no zero-point terms. A learned potential proposed the structures, r²SCAN+rVV10 converged them, and any other method is a single point on those. This sort of step missed our check against measurements. Against 6 measured barriers to the desorption of H₂ from Si, Ge and diamond, and of HCl and HBr from Ge, with zero-point terms added and the lowest of our mechanisms for each, r²SCAN+rVV10 was off by 0.33 eV on average (15% of their mean size), and too high in 4. On the same structures the error was 0.34 eV (15%) in HSE06-D3(BJ), 0.43 eV (19%) in rev-vdW-DF2, 0.49 eV (21%) in RPBE. Of 8 differences over 0.3 eV between those cases, r²SCAN+rVV10 had the right sign in 8, and was off by 0.63 eV (39%) on average. Most of the references rest on desorption peaks with an assumed prefactor, and are uncertain by about 15%. The largest misses, on diamond, are each for one mechanism. RPBE has no dispersion term, so can put a state that dispersion binds, as it does a large adsorbed molecule, far too high. The methods' agreement is therefore also counted without it."], "members": [{"member": "Ge, at neighbouring atoms of two dimers in one row (Ge–Cl and Ge–H)", "r²SCAN+rVV10": 2.19, "HSE06-D3(BJ)": 2.17, "rev-vdW-DF2": 1.75, "RPBE": 1.48}, {"member": "Si, at neighbouring atoms of two dimers in one row (Si–Cl and Si–H)", "note": "Its own record lists a doubt.", "r²SCAN+rVV10": 3.09, "HSE06-D3(BJ)": 3.09, "rev-vdW-DF2": 3.01, "RPBE": 2.68}], "agreement": {"margin": 0.03, "all methods but RPBE": {"on_each_member's_sign": {"agree": 2, "disagree": 0}, "on_each_pair's_order": {"agree": 1, "disagree": 0}}, "all methods": {"on_each_member's_sign": {"agree": 2, "disagree": 0}, "on_each_pair's_order": {"agree": 1, "disagree": 0}}, "HSE06-D3(BJ) against r²SCAN+rVV10": {"on_each_member's_sign": {"agree": 2, "disagree": 0}, "on_each_pair's_order": {"agree": 1, "disagree": 0}, "mean_difference": -0.01, "mean_absolute_difference_as_percent_of_the_mean_size": 0.4, "mean_absolute_difference_in_changes_between_members_as_percent_of_their_mean_size": 2.2}, "rev-vdW-DF2 against r²SCAN+rVV10": {"on_each_member's_sign": {"agree": 2, "disagree": 0}, "on_each_pair's_order": {"agree": 1, "disagree": 0}, "mean_difference": -0.26, "mean_absolute_difference_as_percent_of_the_mean_size": 9.8, "mean_absolute_difference_in_changes_between_members_as_percent_of_their_mean_size": 40.0}, "RPBE against r²SCAN+rVV10": {"on_each_member's_sign": {"agree": 2, "disagree": 0}, "on_each_pair's_order": {"agree": 1, "disagree": 0}, "mean_difference": -0.56, "mean_absolute_difference_as_percent_of_the_mean_size": 21.2, "mean_absolute_difference_in_changes_between_members_as_percent_of_their_mean_size": 33.3}}}]}